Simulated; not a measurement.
{"material": "amorphous SiO₂/largely crystalline HfO₂ with an oxide layer of Na", "family": "dipole layers between amorphous silica and largely crystalline hafnia", "design": {"dopant": "Na", "codopant": null, "share": 50}, "added_cations_1e14_per_cm2": {"Na": 7.26}, "method": "Learned potentials made this structure. NEP89 quenched the two films, and PET-MAD relaxed them, and then, with every mass set to 25 u, melted the middle of the stack at 5000 K, held it at 3200 K for 4.5 ps, cooled it to 1400 K in 9 ps and then to 100 K, and relaxed it. r²SCAN at 500 eV (PAW, Γ point, dipole correction) then relaxed it for up to 12 steps, towards 0.12 eV/Å. Atoms tagged 0 stayed where the potentials put them, and those tagged 2 moved as one body. The undoped stacks' and crystalline oxides' values were calculated beforehand in the DFT code, with the same PAW files. A threshold shift is the vacuum step of a blank, which is the same stack with a layer of HfO₂, less this stack's.", "check_against_measurements": "This method missed its check: for six elements, differences between mean shifts were 0.32 V off, where 0.25 was allowed and predicting no change gives 0.44. That supports a large change's direction, and not its size. The other quantities are unchecked. No measured shift was compared for Na.", "limits": "There is no silicon channel, gate metal or fixed charge, and the layer was put at the interface by hand. The potentials have no explicit long-range electrostatics. PET-MAD's energies favour large dipoles more than r²SCAN's do, so it probably exaggerates differences between layers. The slab's free faces can set its gap. The melt's height is fixed by an assumed volume for each oxide, which the added thickness mostly repeats.", "note": "This is one small glass. Its step scatters from glass to glass by 0.6 to 1.2 V, depending on the layer, so only the mean of many is a prediction. A state's shares are as the DFT code divides it among the atoms, and another division would give other shares.", "zero_of_the_shifts": "The blank only adds HfO₂ to HfO₂, which should shift nothing, yet its vacuum step lies 0.26 ± 0.05 V from that of the stack with no layer, for an unknown cause. So the zero of these shifts is unsure by about that much, and those from the blank were mostly more negative than the measured ones.", "threshold_shift_of_all_cells_V": {"mean": -1.595, "standard_error": 0.097, "cells": 127, "mean_from_the_stack_with_no_layer": -1.33}, "r2SCAN": {"vacuum_step_hafnia_less_silica_eV": 0.047, "slab_gap_eV": 3.955, "highest_filled_state_shares": {"O": 0.95, "Si": 0.0, "Hf": 0.05, "Na": 0.0}, "lowest_empty_state_shares": {"O": 0.63, "Si": 0.25, "Hf": 0.02, "Na": 0.1}, "threshold_shift_V": -1.687, "largest_force_left_eV_per_angstrom": 0.071, "dopants": {"Na": {"effective_coordination_number": 4.08, "oxygen_bond_angstrom": 2.4, "share_of_its_oxygens_on_Si": 0.61, "share_of_its_oxygens_on_Hf": 0.64}}, "Si_O_Si_bridges": 42, "oxygens_on_one_Si": 12, "O_O_bonds": 0}, "HSE06_on_that_structure": {"vacuum_step_hafnia_less_silica_eV": -0.038, "slab_gap_eV": 4.969}, "structure_from_the_learned_potentials": {"cell_angstrom": [10.5, 10.5, 28.0], "elements": "O O Si O Si O Si O O O O Si O Si O O Si O O O O O O Si O O O O Si O O O Si Si Si O O Si O O Si O Si O O Si Si O O Si O Si Si O Si Si O O O O O O O O O O O Si O O Si Si O O Hf Hf O O O Hf Hf O O O O Hf Hf O Hf O Hf Hf O O O O O O O Hf Hf O O O O O O O O O Hf Hf O O O Hf Hf O O Hf O Hf O O O O Hf O Hf Hf O Hf Hf O O O O O Hf O Hf O O O Na Na O O Na O Na Na Na Na Na O", "tags": "000011001110110101010000001100001000010110110011101011110100011001001010111221221112122122212111212211112111122112121222212221112221122212121221111111111111", "positions_angstrom": [[2.664, 7.051, 7.376], [5.564, 3.476, 7.847], [6.219, 0.589, 6.877], [2.446, 10.055, 8.787], [4.328, 4.077, 11.493], [9.164, 7.252, 14.537], [6.163, 3.412, 6.347], [1.375, 8.033, 5.343], [3.963, 8.564, 13.963], [6.709, 6.484, 9.884], [10.48, 7.331, 12.292], [8.824, 4.387, 7.165], [5.349, 5.319, 11.66], [7.89, 3.594, 16.59], [7.292, 1.156, 7.989], [0.7, 5.72, 10.406], [5.41, 6.345, 5.854], [4.139, 6.977, 9.786], [6.736, 7.254, 5.544], [9.851, 10.453, 9.377], [0.376, 8.959, 7.595], [8.032, 5.595, 7.845], [9.531, 3.603, 8.405], [0.558, 3.048, 8.427], [3.46, 4.846, 8.426], [6.916, 9.828, 6.143], [4.13, 3.083, 12.697], [8.567, 2.119, 10.202], [0.179, 8.973, 5.996], [4.008, 6.889, 5.159], [3.392, 2.081, 8.448], [5.607, 4.732, 5.53], [1.344, 4.37, 11.023], [7.649, 8.38, 6.335], [3.836, 6.4, 8.303], [9.908, 4.815, 6.024], [5.872, 1.86, 5.88], [9.724, 8.324, 13.429], [5.21, 6.528, 7.452], [0.922, 8.454, 10.145], [7.583, 10.279, 12.292], [7.77, 8.082, 7.945], [5.399, 6.699, 10.801], [9.166, 7.103, 9.878], [9.162, 8.438, 5.697], [3.307, 0.58, 7.825], [7.931, 6.831, 8.905], [8.458, 8.928, 12.606], [0.913, 3.897, 12.492], [0.934, 4.253, 5.919], [2.91, 4.748, 11.123], [4.21, 3.451, 8.711], [8.293, 0.749, 9.505], [6.107, 7.424, 14.473], [0.754, 9.628, 8.996], [5.449, 8.478, 13.363], [0.987, 2.714, 5.297], [4.868, 3.299, 10.18], [1.383, 4.032, 7.448], [1.86, 5.415, 5.286], [4.829, 0.07, 7.573], [1.101, 3.143, 9.946], [7.456, 10.317, 10.622], [2.594, 0.757, 6.37], [7.766, 3.491, 6.365], [8.101, 1.067, 13.062], [0.278, 0.039, 5.49], [2.464, 6.873, 5.756], [5.468, 7.885, 11.844], [0.528, 1.597, 7.679], [0.052, 7.177, 10.678], [1.073, 1.298, 6.149], [6.583, 2.714, 16.134], [2.614, 4.085, 17.811], [7.648, 7.149, 15.829], [2.488, 8.727, 22.42], [1.017, 8.73, 21.026], [3.25, 5.723, 14.083], [8.988, 8.738, 20.819], [2.49, 1.725, 22.419], [8.836, 8.962, 18.337], [1.06, 1.694, 17.909], [0.238, 9.4, 13.987], [1.342, 10.478, 22.841], [7.995, 6.944, 17.886], [2.489, 5.223, 22.417], [10.405, 3.476, 21.304], [4.92, 3.655, 19.038], [7.742, 5.228, 22.404], [3.787, 6.976, 22.79], [5.152, 6.977, 21.314], [4.788, 3.296, 16.9], [3.786, 10.476, 22.795], [8.016, 0.358, 18.212], [10.458, 5.446, 17.239], [6.143, 9.933, 13.106], [8.988, 1.727, 20.822], [3.862, 3.058, 15.215], [1.02, 5.226, 21.021], [5.15, 10.477, 21.317], [3.914, 5.398, 18.758], [4.764, 10.407, 19.228], [1.085, 3.653, 15.208], [2.564, 6.984, 18.687], [3.734, 8.731, 20.834], [4.664, 5.457, 16.775], [2.11, 7.429, 15.94], [4.044, 1.5, 17.296], [8.034, 4.953, 15.705], [6.264, 8.728, 21.021], [5.153, 3.476, 21.314], [8.996, 5.396, 18.75], [10.18, 3.584, 19.148], [6.266, 1.725, 21.027], [10.181, 7.09, 19.232], [10.407, 6.978, 21.303], [3.983, 8.618, 18.665], [9.039, 6.98, 22.772], [6.596, 10.475, 22.839], [7.741, 8.729, 22.406], [8.992, 5.229, 20.819], [3.986, 7.044, 15.488], [1.342, 3.477, 22.841], [9.037, 10.48, 22.782], [3.738, 1.724, 20.833], [10.241, 10.378, 19.264], [2.934, 1.065, 18.772], [4.694, 8.402, 16.842], [7.744, 1.726, 22.41], [10.404, 10.48, 21.307], [3.786, 3.473, 22.79], [0.854, 3.555, 17.147], [9.47, 1.591, 18.689], [6.266, 5.228, 21.02], [6.597, 3.481, 22.835], [1.344, 6.975, 22.835], [5.107, 6.962, 19.255], [9.037, 3.479, 22.775], [0.955, 7.205, 17.538], [3.738, 5.223, 20.834], [2.643, 3.923, 13.976], [1.02, 1.728, 21.025], [6.598, 6.979, 22.834], [7.797, 8.997, 16.435], [1.572, 9.774, 15.884], [2.074, 8.378, 12.872], [2.386, 9.777, 18.238], [10.35, 8.777, 17.117], [6.031, 0.038, 17.19], [7.654, 4.038, 18.142], [7.18, 3.673, 9.683], [5.834, 1.959, 13.881], [8.927, 0.262, 15.173], [9.77, 2.153, 12.034], [9.984, 5.105, 14.387], [9.245, 2.622, 16.703]]}, "structure_after_r2SCAN": {"cell_angstrom": [10.5, 10.5, 28.0], "elements": "O O Si O Si O Si O O O O Si O Si O O Si O O O O O O Si O O O O Si O O O Si Si Si O O Si O O Si O Si O O Si Si O O Si O Si Si O Si Si O O O O O O O O O O O Si O O Si Si O O Hf Hf O O O Hf Hf O O O O Hf Hf O Hf O Hf Hf O O O O O O O Hf Hf O O O O O O O O O Hf Hf O O O Hf Hf O O Hf O Hf O O O O Hf O Hf Hf O Hf Hf O O O O O Hf O Hf O O O Na Na O O Na O Na Na Na Na Na O", "tags": "000011001110110101010000001100001000010110110011101011110100011001001010111221221112122122212111212211112111122112121222212221112221122212121221111111111111", "positions_angstrom": [[2.664, 7.051, 7.376], [5.564, 3.476, 7.847], [6.219, 0.589, 6.877], [2.446, 10.055, 8.787], [4.27, 4.107, 11.49], [9.066, 7.342, 14.488], [6.163, 3.412, 6.347], [1.375, 8.033, 5.343], [3.875, 8.67, 13.891], [6.678, 6.459, 9.872], [10.392, 7.368, 12.285], [8.824, 4.387, 7.165], [5.3, 5.344, 11.668], [7.792, 3.717, 16.463], [7.292, 1.156, 7.989], [0.659, 5.75, 10.384], [5.41, 6.345, 5.854], [4.126, 6.994, 9.772], [6.736, 7.254, 5.544], [9.838, 10.465, 9.359], [0.376, 8.959, 7.595], [8.032, 5.595, 7.845], [9.531, 3.603, 8.405], [0.558, 3.048, 8.427], [3.46, 4.846, 8.426], [6.916, 9.828, 6.143], [4.02, 3.131, 12.694], [8.583, 2.138, 10.187], [0.179, 8.973, 5.996], [4.008, 6.889, 5.159], [3.392, 2.081, 8.448], [5.607, 4.732, 5.53], [1.309, 4.403, 10.996], [7.649, 8.38, 6.335], [3.836, 6.4, 8.303], [9.908, 4.815, 6.024], [5.872, 1.86, 5.88], [9.619, 8.409, 13.381], [5.21, 6.528, 7.452], [0.892, 8.458, 10.124], [7.502, 10.345, 12.234], [7.77, 8.082, 7.945], [5.372, 6.716, 10.799], [9.124, 7.114, 9.89], [9.162, 8.438, 5.697], [3.307, 0.58, 7.825], [7.907, 6.829, 8.91], [8.369, 8.987, 12.525], [0.853, 3.944, 12.454], [0.934, 4.253, 5.919], [2.871, 4.794, 11.079], [4.21, 3.451, 8.711], [8.287, 0.774, 9.484], [6.001, 7.529, 14.432], [0.746, 9.635, 8.998], [5.355, 8.568, 13.301], [0.987, 2.714, 5.297], [4.843, 3.319, 10.191], [1.383, 4.032, 7.448], [1.86, 5.415, 5.286], [4.829, 0.07, 7.573], [1.106, 3.154, 9.935], [7.392, 10.372, 10.564], [2.594, 0.757, 6.37], [7.766, 3.491, 6.365], [8.028, 1.133, 12.998], [0.278, 0.039, 5.49], [2.464, 6.873, 5.756], [5.461, 7.924, 11.807], [0.528, 1.597, 7.679], [0.018, 7.205, 10.678], [1.073, 1.298, 6.149], [6.519, 2.788, 16.005], [2.402, 4.382, 17.758], [7.544, 7.26, 15.769], [2.319, 8.9, 22.351], [0.849, 8.903, 20.957], [3.08, 5.914, 14.013], [8.819, 8.911, 20.75], [2.321, 1.898, 22.35], [8.718, 9.109, 18.251], [0.948, 1.889, 17.877], [0.122, 9.493, 13.937], [1.173, 10.652, 22.771], [7.833, 7.091, 17.818], [2.32, 5.396, 22.348], [10.237, 3.65, 21.235], [4.735, 3.817, 18.983], [7.574, 5.402, 22.335], [3.618, 7.149, 22.72], [4.983, 7.151, 21.245], [4.806, 3.477, 16.874], [3.617, 10.649, 22.726], [7.91, 0.51, 18.074], [10.261, 5.592, 17.14], [6.054, 10.018, 13.029], [8.82, 1.901, 20.753], [3.829, 3.344, 15.213], [0.852, 5.399, 20.952], [4.981, 10.65, 21.247], [3.747, 5.585, 18.699], [4.63, 10.588, 19.155], [0.99, 3.795, 15.15], [2.404, 7.188, 18.63], [3.566, 8.904, 20.764], [4.584, 5.637, 16.74], [2.006, 7.585, 15.863], [3.946, 1.728, 17.215], [7.906, 5.062, 15.563], [6.095, 8.902, 20.951], [4.984, 3.65, 21.244], [8.826, 5.543, 18.683], [9.997, 3.756, 19.071], [6.097, 1.899, 20.958], [10.026, 7.232, 19.144], [10.238, 7.151, 21.233], [3.82, 8.809, 18.609], [8.87, 7.154, 22.703], [6.427, 10.648, 22.769], [7.572, 8.902, 22.336], [8.823, 5.403, 20.75], [3.912, 7.196, 15.477], [1.173, 3.651, 22.771], [8.868, 10.653, 22.713], [3.569, 1.897, 20.764], [10.096, 10.529, 19.185], [2.838, 1.276, 18.694], [4.559, 8.587, 16.779], [7.575, 1.9, 22.34], [10.235, 10.653, 21.238], [3.617, 3.646, 22.72], [0.706, 3.726, 17.086], [9.338, 1.74, 18.619], [6.097, 5.402, 20.95], [6.428, 3.654, 22.766], [1.176, 7.148, 22.766], [4.941, 7.149, 19.185], [8.868, 3.652, 22.706], [0.818, 7.312, 17.448], [3.569, 5.397, 20.764], [2.565, 4.078, 13.966], [0.851, 1.902, 20.955], [6.429, 7.152, 22.764], [7.684, 9.118, 16.333], [1.429, 9.956, 15.862], [1.899, 7.954, 13.334], [2.274, 10.007, 18.131], [10.236, 8.895, 17.041], [5.901, 0.162, 17.073], [7.469, 4.198, 17.992], [7.159, 3.689, 9.762], [5.73, 2.025, 13.857], [8.77, 0.369, 15.151], [9.815, 2.097, 12.038], [9.839, 5.171, 14.261], [9.147, 2.772, 16.618]]}, "run_times": ["melt and quench of 2 cells with the learned potential PET-MAD, 64 runs (156 atoms): 2,113 to 5,849 s each on 4 vCPUs (AMD EPYC, Intel Xeon).", "r²SCAN relaxation, 127 runs (156 atoms): 108 to 734 s each on 16 vCPUs (AMD EPYC, Intel Xeon).", "HSE06 single point, 4 runs (156 atoms): 373 to 751 s each on 16 vCPUs (AMD EPYC, Intel Xeon)."]}